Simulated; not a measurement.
{"formula": "Ni12GaGe3", "space_group": "P4/mmm", "property": "plasma frequency and Fermi velocity", "method": {"name": "r²SCAN", "program": "The DFT code and BoltzTraP2 26.3.1", "known_error": "In our tests on 28 metals, its plasma frequencies missed the measured ones by 13% in the median and were mostly too high, most of all in the magnets Fe and FeSn, at 1.7 and 2.6 times the measured."}, "notes": ["BoltzTraP2 interpolated the bands from 308 irreducible k-points. The sums over the Fermi surface are at 300 K, without spin–orbit coupling. The plasma frequency is Drude's, unscreened. All electrons are taken to have one mean free path λ, which isn't calculated. Correlations that make electrons heavier are left out.", "These are the figures of the magnetic order that is given, and can change much with that order."], "caution": "The crystal's structure or ground state is in some doubt; see the notes after the results.", "structure": {"cell": {"a": 3.534, "c": 14.139}, "sites": [["Ni", "1a", 0, 0, 0], ["Ni", "1b", 0, 0, 0.5], ["Ni", "2g", 0, 0, 0.2509], ["Ni", "4i", 0, 0.5, 0.1256], ["Ni", "4i", 0, 0.5, 0.3751], ["Ga", "1c", 0.5, 0.5, 0], ["Ge", "1d", 0.5, 0.5, 0.5], ["Ge", "2h", 0.5, 0.5, 0.249]], "relaxed_in": "r²SCAN", "starting_structure": "a calculated one from the Alexandria database"}, "values": {"plasma_frequency_eV": 1.9, "rms_fermi_velocity_1e5_m_per_s": 1.64, "resistivity_times_mean_free_path_1e-16_ohm_m2": 28.1, "lowest_plasma_frequency_eV": 1.68, "highest_plasma_frequency_eV": 2.0, "resistivity_times_mean_free_path_along_best_axis_1e-16_ohm_m2": 24.9, "resistivity_times_mean_free_path_along_worst_axis_1e-16_ohm_m2": 37.8, "spin_polarisation_of_current_percent": 29}, "ground_state": {"method": "r²SCAN", "program": "dft", "energy_above_hull_meV_per_atom": 0, "magnetic_order": "ferromagnetic", "kind_of_order_is_decided_in_this_method": false}, "notes_on_the_results": {"notes": ["The plasma frequency is 2.00 eV in the ab plane and 1.68 along c, with a root mean square of 1.90.", "The resistivity times λ is 24.9 × 10⁻¹⁶ Ω m² in the ab plane and 37.8 along c, with a harmonic mean of 28.1.", "The mean plasma frequency is 1.52 eV for the majority spin and 1.13 eV for the minority spin, which add in squares. In these sums the two spins have 0.07 and 0.49 states per eV and atom, with root-mean-square velocities of 3.67 and 1.05 × 10⁵ m/s. With one relaxation time, the current's spin polarisation is 29%, in favour of the majority spin.", "The remaining notes are on the crystal's structure and ground state.", "The magnetic order is undecided, since the lowest states are too close to rank with confidence. DFT often gives a metal weak moments that the real one lacks, so this one's may not be real."]}, "run_times": {"this_property": ["r²SCAN single point with band energies, 7 runs (16 atoms, 1,352 k-points, spin-polarised): from 48 s (bands at 57 k-points) to 79 s (bands at 160 k-points) on 16 vCPUs, summing to 7.2 min.", "BoltzTraP2, band interpolation and Boltzmann transport, 3 runs (16 atoms, 28 bands): from 4 s (57 irreducible k-points) to 8 s (308 irreducible k-points) on 4 vCPUs (AMD EPYC), summing to 16 s.", "Together these used 1.9 vCPU-hours."]}}